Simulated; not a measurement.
{"formula": "Co2PtSe6", "space_group": "C2/m", "property": "one free layer's structure and bands, and the energy to peel it off the crystal", "method": {"name": "r²SCAN+rVV10", "program": "dft", "known_error": "In our tests its exfoliation energies lay within the wide scatter of measurements for three crystals and 35% under the one measurement for a fourth, and of gapless layers only graphene has been compared, whose work function it put 0.3 eV too low."}, "notes": ["Energies are for each Å² that the layer has in the crystal.", "The layer's values leave out spin–orbit coupling.", "The shortest contact between the crystal's layers is Se–Se.", "The layer was relaxed with about 14 Å of vacuum between its images, keeping its symmetry, and wasn't tested for distortions or unstable vibrations. Its cell is converged to about 0.3% by its stress, with any steps made between relaxations in fixed cells.", "The space group and the ground state are the bulk crystal's, as are the sizes of the errors in the later notes, though their warnings about the method hold for the layer too."], "caution": "Some of these results are doubtful; see the notes after them.", "structure": {"free_layer": {"layer_group_in_its_standard_setting": "c2/m11", "cell": {"a": 3.461, "b": 9.038, "gamma": 101.04}, "columns": ["element", "x", "y", "height_Å"], "atoms": [["Co", 0.6766, 0.3531, -0.043], ["Co", 0.3234, 0.6469, 0.043], ["Pt", 0.0, 0.0, 0.0], ["Se", 0.2217, 0.4435, -1.423], ["Se", 0.5638, 0.1276, -1.371], ["Se", 0.8799, 0.7599, -1.296], ["Se", 0.1201, 0.2402, 1.296], ["Se", 0.4362, 0.8724, 1.371], ["Se", 0.7783, 0.5565, 1.423]], "relaxed_in": "r²SCAN+rVV10"}, "bulk_crystal": {"cell": {"a": 14.952, "b": 3.528, "c": 6.882, "beta": 101.61}, "sites": [["Co", "4i", 0.3281, 0, 0.6521], ["Pt", "2a", 0, 0, 0], ["Se", "4i", 0.17, 0, 0.1124], ["Se", "4i", 0.1684, 0, 0.5742], ["Se", "4i", 0.4905, 0, 0.7435]], "relaxed_in": "r²SCAN+rVV10", "starting_structure": "a calculated one from the Alexandria database"}}, "values": {"exfoliation_energy_meV_per_Å2": 25.9, "exfoliation_energy_meV_per_atom": 92, "exfoliation_energy_from_a_better_stacking_meV_per_Å2": 33.1, "layer_band_gap_eV": 0.0, "layer_states_at_fermi_level_per_eV_per_atom": 0.37, "layer_work_function_eV": 5.6, "layer_magnetic_order": "none", "layer_thickness_between_outermost_nuclei_Å": 2.85, "layer_strain_when_freed_percent": {"least": -2.4, "greatest": -1.9}, "layer_spacing_in_the_crystal_Å": 5.55, "shortest_contact_between_layers_Å": 3.42}, "ground_state": {"method": "r²SCAN+rVV10", "program": "dft", "energy_above_hull_meV_per_atom": 78, "magnetic_order": "none"}, "notes_on_the_results": {"notes": ["By an estimate from runs of rigid layers, the crystal would gain 7.2 meV/Å² by sliding its layers to another stacking.", "The remaining notes are on the crystal's structure and ground state.", "Started from a learned potential's guess instead, DFT relaxes the crystal into another form, with space group C2/m and 18.60 Å³ per atom, which is 38 meV per atom lower, and which the energy above the hull doesn't count."]}, "run_times": {"this_property": ["r²SCAN+rVV10 single point, 13 runs (9 atoms): from 13 s (96 k-points, cell with vacuum) to 83 s (1,152 k-points) on 16 vCPUs, summing to 8.8 min.", "r²SCAN+rVV10 relaxation in a fixed cell, 5 runs (9 atoms, 96 k-points, cell with vacuum): from 16 s (4 steps) to 38 s (5 steps) on 16 vCPUs (Intel Xeon), summing to 2.1 min.", "r²SCAN+rVV10 single point with band energies (9 atoms, 96 k-points, bands at 157 k-points, cell with vacuum): 26 s on 16 vCPUs (Intel Xeon).", "Together these used 3.0 vCPU-hours."]}}